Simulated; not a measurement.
{"formula": "PdSiP", "space_group": "C2/m", "property": "Bader charges", "method": {"name": "r²SCAN, with Bader's analysis of the density", "program": "our DFT code", "known_error": "In our tests on over 100 crystals, our DFT code's and VASP's mean charges of an element differed by 0.01 e in the median, and by about 0.3 e at most, in perchlorates, where our DFT code's match a calculation with all the electrons."}, "notes": ["A Bader charge is not an oxidation state: in a salt it's usually smaller, and in an alloy it also counts how the atoms share the space.", "Our own script averages the atoms' charges, and gives any maximum of the density on a bond between two like atoms of a non-metal or metalloid to those atoms.", "Electrons between the atoms, as in an electride, count as an atom's unless the density has a maximum there."], "structure": {"cell": {"a": 11.901, "b": 3.505, "c": 5.765, "beta": 118.77}, "sites": [["Pd", "4i", 0.0197, 0, 0.2598], ["Si", "4i", 0.1817, 0, 0.1393], ["P", "4i", 0.1827, 0, 0.7076]], "relaxed_in": "r²SCAN", "starting_structure": "a calculated one from the Alexandria database"}, "values": {"mean_charges_e": {"Pd": -0.31, "Si": 1.55, "P": -1.24}, "mean_basin_volumes_Å3": {"Pd": 20.8, "Si": 10.3, "P": 21.6}}, "ground_state": {"method": "r²SCAN", "program": "our DFT code", "energy_above_hull_meV_per_atom": 89, "magnetic_order": "none"}, "run_times": {"this_property": ["Our DFT code, r²SCAN single point with Bader charges (6 atoms, 960 k-points): 49 s on 4 vCPUs (Intel Xeon)."]}}